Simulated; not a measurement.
{"formula": "CsPbCl3", "space_group": "Pm-3m", "property": "relaxed structure and formation energy", "method": {"name": "r²SCAN+rVV10", "program": "dft", "known_error": "On compounds with a large volume per atom in our tests, it missed measured formation enthalpies by 0.06 eV per atom and volumes by 1.7% on average. Its competing phases and elements may have used one too. Put on one zero, their energies agreed within 0.13 meV per atom in nine of ten, but about one magnetic run in fifty ended in another state."}, "notes": ["A learned potential took the relaxation's first steps, and DFT finished it. No distortion of lower symmetry was looked for, except any that an order of spins or orbitals brings, so the crystal may be unstable against one.", "The values with spin–orbit coupling rest on a further run, with no atom moved. All the others leave it out. In our tests on four compounds of Pb, formation energies lay 0.12 eV per atom below measured enthalpies on average without the coupling, and 0.03 below with it.", "The hull is built from a list of measured and predicted phases of these elements, in the same method. Most of those were relaxed by a learned potential and then loosely by DFT, which in a few left the potential's cell as it was.", "Without spin–orbit coupling, which lowers free atoms of Tl, Pb, Bi and Po, the cohesive energy is too high.", "The formation energy is relative to bcc Cs, fcc Pb and Cl₂ molecules.", "A real form can lie above another if it is made at high pressure or temperature. DFT can also misrank two forms, as r²SCAN puts rutile above anatase, and hcp Co above bcc.", "Without spin–orbit coupling, the gap in r²SCAN+rVV10 of a halide of Tl or Pb is typically about 10% too narrow.", "With spin–orbit coupling a gap in r²SCAN+rVV10 is usually too narrow, so it needn't be nearer the real one than the gap without."], "structure": {"cell": {"a": 5.627}, "sites": [["Cs", "1a", 0, 0, 0], ["Pb", "1b", 0.5, 0.5, 0.5], ["Cl", "3c", 0, 0.5, 0.5]], "relaxed_in": "r²SCAN+rVV10", "before_relaxation": {"source": "a calculated one from the Materials Project", "space_group": "Pm-3m", "cell": {"a": 5.68}, "sites": [["Cs", "1a", 0, 0, 0], ["Pb", "1b", 0.5, 0.5, 0.5], ["Cl", "3c", 0, 0.5, 0.5]]}}, "values": {"formation_energy_eV_per_atom": -1.809, "energy_above_hull_meV_per_atom": 27, "cohesive_energy_eV_per_atom": 3.37, "band_gap_eV": 2.31, "gap_is_direct": true, "least_direct_gap_eV": 2.31, "density_g_per_cm3": 4.16, "volume_Å3_per_atom": 35.63, "magnetic_order": "none", "formation_energy_with_spin_orbit_eV_per_atom": -1.749, "band_gap_with_spin_orbit_eV": 1.04, "least_direct_gap_with_spin_orbit_eV": 1.04, "dimensions_of_bonding": 3, "is_polar": false, "nearest_neighbours_Å": {"Pb–Cl": 2.81, "Cs–Cl": 3.98}, "neighbours": {"Cs": "12 Cl at 3.98 Å [CsCl₁₂ cuboctahedron]", "Pb": "6 Cl at 2.81 Å [PbCl₆ octahedron]", "Cl": "2 Pb at 2.81 Å (180° apart) and 4 Cs at 3.98 Å"}, "lowest_mixture_of_other_formulas": [{"formula": "CsPb2Cl5", "space_group": "I4/mcm", "share_of_atoms": 0.686, "formation_energy_eV_per_atom": -1.71, "structure_is_from": "the Materials Project"}, {"formula": "Cs4PbCl6", "space_group": "R-3c", "share_of_atoms": 0.314, "formation_energy_eV_per_atom": -2.113, "structure_is_from": "the Materials Project"}], "energy_above_that_mixture_meV_per_atom": 27}, "measured": ["The measured melting point is 888 K (quoted by Haeger et al., 2020).", "The measured elastic constant C₄₄ is 5.04 GPa, by ultrasound (quoted by Songvilay et al., arXiv:1908.10093, 2019).", "Measured: density 4.168 g/cm³ (cubic perovskite, 323 K, X-ray).", "Measured: density 4.168 g/cm³ (cubic perovskite, 323 K, X-ray density).", "Measured: volume 35.22 Å³/atom (diffraction)."], "notes_on_the_results": {"notes": ["Through its 6 Cl, Pb shares corners with 6 Pb (Pb–Cl–Pb 180°). That count leaves out Cs.", "Another structure of this formula, one built by analogy with a form of CsPbBr₃, in space group Pnma, lies 17 meV per atom below the crystal. That structure has a formation energy of −1.827 eV per atom and 34.9 Å³ per atom, and is listed with 20 atoms in its primitive cell. On its own mesh of k-points, that structure's gap is 2.7 eV in r²SCAN+rVV10.", "The relaxed crystal is itself among the listed phases, one from the Materials Project, and the Materials Project or the COD lists a sample in its space group.", "No moments survive from a start with parallel spins.", "The band gap is direct, at R."]}, "run_times": {"relaxation_and_ground_state": ["r²SCAN+rVV10 single point, 2 runs (5 atoms): 6 s (32 k-points) and 7 s (54 k-points, spin-polarised) on 4 vCPUs (AMD EPYC).", "r²SCAN+rVV10 relaxation, 2 runs (5 atoms): 9 s (54 k-points, 5 steps) and 13 s (256 k-points, 4 steps) on 4 vCPUs (AMD EPYC).", "r²SCAN+rVV10 single point with band energies, 2 runs (5 atoms, 54 k-points): 6 s (bands at 11 k-points) and 10 s (bands at 36 k-points) on 4 vCPUs (AMD EPYC).", "r²SCAN+rVV10+SOC single point with band energies (5 atoms, 32 k-points, bands at 6 k-points): 8 s on 4 vCPUs (AMD EPYC).", "r²SCAN+rVV10+SOC single point with band energies (5 atoms, 32 k-points, with a search for the band edges over many further k-points): 5 s on 16 vCPUs (AMD EPYC).", "Together these used 5.3 vCPU-minutes."]}}